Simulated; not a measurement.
{"pair": "V–Tl", "atomic_numbers": [23, 81], "series": ["Short-range repulsion between V and another atom", "Short-range repulsion between Tl and another atom"], "about": "The energy of two neutral atoms as they're pushed together, over that of the separate atoms in the same method. It sets how an ion scatters and slows in plasma etching, sputtering and implantation. Each value is that of the lowest electronic state found with the nuclei at rest. A real collision can be too fast to stay in that state, and can eject electrons, and in a solid the neighbours change the last few eV.", "method": "All-electron calculations in PySCF, spin-unrestricted, with scalar relativity (spin-free X2C), Gaussian nuclei, density fitting and no spin–orbit coupling. The basis is Dyall's uncontracted all-electron triple-zeta one, to which we added even-tempered diffuse functions, and d and f functions in its gaps. It has no counterpoise correction. Of the functionals, r²SCAN is the main one, and only ωB97M-V has a term for dispersion.", "search": "At each distance r²SCAN searched the spins and the numbers of filled σ, π, δ and φ orbitals, in the like double-zeta basis, with real orbitals and the symmetry C2v. It moved one electron at a time, tried the neighbouring distances' configurations and orbitals, and tried opposite spins on the two atoms. The other methods ranked up to twelve of its configurations within 2 eV of its lowest, in that basis. Its own lowest few and each of theirs were then run in the triple-zeta basis, where each method gives its lowest. They all start from r²SCAN's orbitals, so they can miss a state that it puts higher or lacks, as where Hartree–Fock would part the two spins further, or slide into another of the same symmetry. No solution's stability was tested, so one may be a saddle point, and too high. For each free atom, up to eight within 2 eV were run in every method. A d-block atom was also run from every high-spin filling of its s and d orbitals, and of their hybrids. Under about 100 eV, Hartree–Fock then made a like search of its own for the pair, and gives the lower of its two results. MP2 and CCSD(T) weren't run on that search's states.", "correlated_methods": "CCSD(T) is unrestricted MP2 in the triple-zeta basis, plus the difference between CCSD(T) and MP2 in the double-zeta one, without its highest empty orbitals. For the pair it's the lowest over the configurations that are lowest in r²SCAN, ωB97M-V or MP2. A run with an amplitude over 0.6 has broken down, and isn't counted, for the pair or for an atom. CCSD(T) also needs the same Hartree–Fock determinant in both bases. So under 100 eV it isn't given where a jump in the difference between their MP2 correlation energies suggests otherwise, as at about 0.2% of points. MP2 and CCSD(T) correlate the outer 24 of the 104 electrons, and are given only at distances where a gap still lies between those and the rest. In MP2 tests of four heavy pairs that freeze shallow shells, that raised the repulsion by up to 4% at 20 to 110 eV, and by up to 16% at a few eV.", "formulas": "ZBL, Kr–C and Molière aren't calculations of this pair. They're the general screened Coulomb formulas that simulators of sputtering and implantation use, with the last two on Firsov's screening length, as in SDTrimSP's manual (Mutzke et al., report IPP 2019-02).", "numerical_checks": "A sample of 89 pairs was searched again, about twice as widely. Atoms with open d shells are the hardest to search, and there is one such atom in 39 of those pairs, and two in 14. Of the sample's 1845 distances, the second search was over 0.05 eV lower at 5 (at worst by 0.08 eV, for Mg–La at 2.2 Å, or 4% of its energy of 2.11 eV), and the first at 4 (at worst by 0.12 eV, for Br–Zr at 2 Å, or 7.1% of its energy of -1.67 eV). At 24 test geometries of 12 pairs, a much finer grid, exact integrals on the same density, and dropping fewer nearly dependent functions each moved r²SCAN's repulsion by at most 0.004 eV, and at most 0.7%.", "lab_check": "This sort of pair hasn't been checked against measurements, which we have only for pairs of noble gases. Pairs of noble gases missed our check against 26 curves of 14 pairs, which were fitted to the scattering of fast beams between 1954 and 1974, and mostly come from one review (Leonas, Sov. Phys. Usp. 15, 266 (1973)). At the middles of those curves, from 0.4 to 78 eV, r²SCAN's closest approach is off by a mean 5.4% (the mark was 5%, the signed mean is +3.7% and the worst 13%), CCSD(T)'s by 5.4% and the ZBL formula's by 9.7%. In its changes between pairs, of a mean 0.61 Å, r²SCAN is off by 21% (the mark was a third), with the right sign in 219 of the 222 over 0.1 Å.", "doubts": ["CCSD(T) puts the free V atom's configuration that is lowest in r²SCAN 0.4 eV over another. So the two methods' curves end in unlike atoms, and r²SCAN's last few eV are less sure, as are the formulas' errors against them.", "All the methods lack spin–orbit coupling, which is strong in Tl. In rough tests of six pairs with W, Pt, Pb or Bi (smeared r²SCAN without spin, in the double-zeta basis), it raised the repulsion by 8 to 48% at 2 to 5 eV, and moved it by up to 5% near 35 eV, and by at most 0.6% over 200 eV. So the last few eV are probably too low, and the free atom's spin needn't be the real one's."], "free_atoms_in_r²SCAN": {"V": {"spin": 5, "highest_filled_level_eV": -2.8, "spin_in_other_methods": {"ωB97M-V": 3, "Hartree–Fock": 3, "MP2": 3, "CCSD(T)": 3}}, "Tl": {"spin": 1, "highest_filled_level_eV": -2.89}}, "energies_eV": [{"distance_Å": 0.3, "r²SCAN": 10357.6, "LDA": 10334.1, "PBE0": 10352.0, "ωB97M-V": 10356.8, "Hartree–Fock": 10370.0, "ZBL": 11121.9, "Kr–C": 10217.3, "Molière": 10958.0}, {"distance_Å": 0.35, "r²SCAN": 6914.1, "LDA": 6894.2, "PBE0": 6909.8, "ωB97M-V": 6913.6, "Hartree–Fock": 6926.1, "ZBL": 7433.0, "Kr–C": 6792.0, "Molière": 7633.6}, {"distance_Å": 0.4, "r²SCAN": 4724.1, "LDA": 4708.4, "PBE0": 4720.8, "ωB97M-V": 4723.7, "Hartree–Fock": 4732.4, "ZBL": 5142.6, "Kr–C": 4664.2, "Molière": 5480.9}, {"distance_Å": 0.45, "r²SCAN": 3333.6, "LDA": 3320.4, "PBE0": 3331.0, "ωB97M-V": 3333.4, "Hartree–Fock": 3340.6, "ZBL": 3657.8, "Kr–C": 3288.3, "Molière": 4020.5}, {"distance_Å": 0.5, "r²SCAN": 2422.7, "LDA": 2411.3, "PBE0": 2420.7, "ωB97M-V": 2423.0, "Hartree–Fock": 2429.8, "ZBL": 2660.8, "Kr–C": 2369.3, "Molière": 2996.0}, {"distance_Å": 0.6, "r²SCAN": 1342.4, "LDA": 1333.4, "PBE0": 1341.1, "ωB97M-V": 1343.1, "Hartree–Fock": 1349.8, "ZBL": 1483.7, "Kr–C": 1295.8, "Molière": 1720.2}, {"distance_Å": 0.7, "r²SCAN": 762.7, "LDA": 755.9, "PBE0": 761.8, "ωB97M-V": 763.4, "Hartree–Fock": 768.8, "ZBL": 872.0, "Kr–C": 747.4, "Molière": 1018.8}, {"distance_Å": 0.8, "r²SCAN": 452.7, "LDA": 447.4, "PBE0": 452.2, "ωB97M-V": 453.4, "Hartree–Fock": 458.6, "ZBL": 532.9, "Kr–C": 448.0, "Molière": 616.5}, {"distance_Å": 0.9, "r²SCAN": 281.2, "LDA": 276.8, "PBE0": 280.8, "ωB97M-V": 281.7, "Hartree–Fock": 286.7, "ZBL": 335.9, "Kr–C": 276.2, "Molière": 379.1}, {"distance_Å": 1.0, "r²SCAN": 180.8, "LDA": 177.0, "PBE0": 180.5, "ωB97M-V": 181.2, "Hartree–Fock": 186.1, "MP2": 180.6, "CCSD(T)": 182.2, "ZBL": 217.2, "Kr–C": 173.9, "Molière": 236.0}, {"distance_Å": 1.1, "r²SCAN": 119.3, "LDA": 116.0, "PBE0": 119.2, "ωB97M-V": 119.6, "Hartree–Fock": 124.3, "MP2": 118.9, "CCSD(T)": 120.6, "ZBL": 143.6, "Kr–C": 111.2, "Molière": 148.5}, {"distance_Å": 1.2, "r²SCAN": 80.02, "LDA": 77.11, "PBE0": 80.09, "ωB97M-V": 80.57, "Hartree–Fock": 84.8, "MP2": 79.65, "CCSD(T)": 81.11, "ZBL": 96.8, "Kr–C": 71.95, "Molière": 94.16}, {"distance_Å": 1.3, "r²SCAN": 53.77, "LDA": 51.31, "PBE0": 54.09, "ωB97M-V": 54.59, "Hartree–Fock": 58.05, "MP2": 53.67, "CCSD(T)": 54.92, "ZBL": 66.46, "Kr–C": 47.0, "Molière": 60.14}, {"distance_Å": 1.4, "r²SCAN": 36.1, "LDA": 33.74, "PBE0": 36.49, "ωB97M-V": 36.9, "Hartree–Fock": 40.12, "MP2": 36.13, "CCSD(T)": 37.16, "ZBL": 46.39, "Kr–C": 30.93, "Molière": 38.64}, {"distance_Å": 1.5, "r²SCAN": 24.12, "LDA": 22.03, "PBE0": 24.55, "ωB97M-V": 24.9, "Hartree–Fock": 27.95, "MP2": 24.35, "CCSD(T)": 25.1, "ZBL": 32.87, "Kr–C": 20.49, "Molière": 24.95}, {"distance_Å": 1.6, "r²SCAN": 16.07, "LDA": 14.21, "PBE0": 16.49, "ωB97M-V": 16.79, "Hartree–Fock": 19.58, "MP2": 16.44, "CCSD(T)": 16.94, "ZBL": 23.6, "Kr–C": 13.64, "Molière": 16.18}, {"distance_Å": 1.8, "r²SCAN": 6.48, "LDA": 5.233, "PBE0": 6.863, "ωB97M-V": 7.246, "Hartree–Fock": 9.434, "MP2": 6.88, "CCSD(T)": 7.306, "ZBL": 12.62, "Kr–C": 6.116, "Molière": 6.886}, {"distance_Å": 2.0, "r²SCAN": 1.886, "LDA": 0.857, "PBE0": 2.268, "ωB97M-V": 2.655, "Hartree–Fock": 4.52, "MP2": 2.517, "CCSD(T)": 2.682, "ZBL": 7.015, "Kr–C": 2.78, "Molière": 2.967}, {"distance_Å": 2.2, "r²SCAN": -0.218, "LDA": -1.103, "PBE0": 0.164, "ωB97M-V": 0.564, "Hartree–Fock": 2.161, "MP2": 0.526, "CCSD(T)": 0.544, "ZBL": 4.02, "Kr–C": 1.277, "Molière": 1.291}, {"distance_Å": 2.4, "r²SCAN": -1.083, "LDA": -1.874, "PBE0": -0.695, "ωB97M-V": -0.577, "Hartree–Fock": 1.038, "MP2": -0.499, "CCSD(T)": -0.575, "ZBL": 2.358, "Kr–C": 0.591, "Molière": 0.567}], "closest_approach": {"about": "The turning point of a head-on collision with that energy in the centre-of-mass frame, by interpolating each method's energies.", "values": [{"energy_eV": 1, "distance_Å": {"r²SCAN": 2.065, "LDA": 1.99, "PBE0": 2.099, "ωB97M-V": 2.147, "MP2": 2.139, "CCSD(T)": 2.146, "ZBL": 2.735, "Kr–C": 2.263, "Molière": 2.262}, "formulas'_errors_in_%_of_r²SCAN's_distance": {"ZBL": 32.5, "Kr–C": 9.6, "Molière": 9.5}, "of_the_methods_but_Hartree–Fock": {"spread_in_%_of_r²SCAN's_distance": 7.6, "against_ZBL": "all stop the atoms closer together"}}, {"energy_eV": 3, "distance_Å": {"r²SCAN": 1.935, "LDA": 1.883, "PBE0": 1.956, "ωB97M-V": 1.978, "Hartree–Fock": 2.111, "MP2": 1.968, "CCSD(T)": 1.98, "ZBL": 2.309, "Kr–C": 1.981, "Molière": 1.997}, "formulas'_errors_in_%_of_r²SCAN's_distance": {"ZBL": 19.3, "Kr–C": 2.3, "Molière": 3.2}, "of_the_methods_but_Hartree–Fock": {"spread_in_%_of_r²SCAN's_distance": 5.0, "against_ZBL": "all stop the atoms closer together"}}, {"energy_eV": 10, "distance_Å": {"r²SCAN": 1.709, "LDA": 1.676, "PBE0": 1.718, "ωB97M-V": 1.726, "Hartree–Fock": 1.784, "MP2": 1.717, "CCSD(T)": 1.728, "ZBL": 1.878, "Kr–C": 1.677, "Molière": 1.712}, "formulas'_errors_in_%_of_r²SCAN's_distance": {"ZBL": 9.9, "Kr–C": -1.9, "Molière": 0.2}, "of_the_methods_but_Hartree–Fock": {"spread_in_%_of_r²SCAN's_distance": 3.0, "against_ZBL": "all stop the atoms closer together"}}, {"energy_eV": 30, "distance_Å": {"r²SCAN": 1.446, "LDA": 1.428, "PBE0": 1.449, "ωB97M-V": 1.453, "Hartree–Fock": 1.48, "MP2": 1.447, "CCSD(T)": 1.455, "ZBL": 1.527, "Kr–C": 1.407, "Molière": 1.458}, "formulas'_errors_in_%_of_r²SCAN's_distance": {"ZBL": 5.6, "Kr–C": -2.7, "Molière": 0.8}, "of_the_methods_but_Hartree–Fock": {"spread_in_%_of_r²SCAN's_distance": 1.9, "against_ZBL": "all stop the atoms closer together"}}, {"energy_eV": 100, "distance_Å": {"r²SCAN": 1.144, "LDA": 1.136, "PBE0": 1.144, "ωB97M-V": 1.145, "Hartree–Fock": 1.157, "MP2": 1.143, "CCSD(T)": 1.147, "ZBL": 1.192, "Kr–C": 1.124, "Molière": 1.187}, "formulas'_errors_in_%_of_r²SCAN's_distance": {"ZBL": 4.2, "Kr–C": -1.7, "Molière": 3.7}, "of_the_methods_but_Hartree–Fock": {"spread_in_%_of_r²SCAN's_distance": 0.9, "against_ZBL": "all stop the atoms closer together"}}, {"energy_eV": 300, "distance_Å": {"r²SCAN": 0.886, "LDA": 0.883, "PBE0": 0.886, "ωB97M-V": 0.886, "Hartree–Fock": 0.89, "ZBL": 0.925, "Kr–C": 0.883, "Molière": 0.949}, "formulas'_errors_in_%_of_r²SCAN's_distance": {"ZBL": 4.5, "Kr–C": -0.4, "Molière": 7.1}, "of_the_methods_but_Hartree–Fock": {"spread_in_%_of_r²SCAN's_distance": 0.4, "against_ZBL": "all stop the atoms closer together"}}, {"energy_eV": 1000, "distance_Å": {"r²SCAN": 0.651, "LDA": 0.65, "PBE0": 0.651, "ωB97M-V": 0.651, "Hartree–Fock": 0.652, "ZBL": 0.673, "Kr–C": 0.646, "Molière": 0.704}, "formulas'_errors_in_%_of_r²SCAN's_distance": {"ZBL": 3.4, "Kr–C": -0.8, "Molière": 8.0}, "of_the_methods_but_Hartree–Fock": {"spread_in_%_of_r²SCAN's_distance": 0.2, "against_ZBL": "all stop the atoms closer together"}}, {"energy_eV": 3000, "distance_Å": {"r²SCAN": 0.4661, "LDA": 0.4655, "PBE0": 0.466, "ωB97M-V": 0.4661, "Hartree–Fock": 0.4665, "ZBL": 0.4808, "Kr–C": 0.4637, "Molière": 0.4998}, "formulas'_errors_in_%_of_r²SCAN's_distance": {"ZBL": 3.1, "Kr–C": -0.5, "Molière": 7.2}, "of_the_methods_but_Hartree–Fock": {"spread_in_%_of_r²SCAN's_distance": 0.1, "against_ZBL": "all stop the atoms closer together"}}]}, "momentum_transfer_cross_section": {"about": "The classical scattering integral of 1 − cos θ over the impact area, at that energy in the centre-of-mass frame, by our own quadrature. A calculated curve counts only where it's positive, so the pair's attraction is left out. The nuclear stopping is the energy that the moving atom loses to one at rest, integrated over the impact area, and so is that area times half its loss in a head-on collision. It's for the elements' mean masses, and leaves out electronic stopping.", "values": [{"energy_eV": 100, "area_Å²": {"r²SCAN": 4.8, "LDA": 4.73, "PBE0": 4.81, "ωB97M-V": 4.82, "MP2": 4.79, "CCSD(T)": 4.83, "ZBL": 5.17, "Kr–C": 4.55, "Molière": 5.0}, "formulas'_errors_in_%_of_r²SCAN's_area": {"ZBL": 7.7, "Kr–C": -5.2, "Molière": 4.2}, "nuclear_stopping": {"V on Tl": {"energy_in_the_laboratory_eV": 125, "eV_Å²": {"r²SCAN": 192.0, "ZBL": 206.0}}, "Tl on V": {"energy_in_the_laboratory_eV": 501, "eV_Å²": {"r²SCAN": 769.0, "ZBL": 828.0}}}}, {"energy_eV": 300, "area_Å²": {"r²SCAN": 2.95, "LDA": 2.92, "PBE0": 2.94, "ωB97M-V": 2.95, "ZBL": 3.19, "Kr–C": 2.89, "Molière": 3.29}, "formulas'_errors_in_%_of_r²SCAN's_area": {"ZBL": 8.1, "Kr–C": -2.0, "Molière": 11.7}, "nuclear_stopping": {"V on Tl": {"energy_in_the_laboratory_eV": 375, "eV_Å²": {"r²SCAN": 353.0, "ZBL": 382.0}}, "Tl on V": {"energy_in_the_laboratory_eV": 1504, "eV_Å²": {"r²SCAN": 1420.0, "ZBL": 1530.0}}}}, {"energy_eV": 1000, "area_Å²": {"r²SCAN": 1.62, "LDA": 1.61, "PBE0": 1.62, "ωB97M-V": 1.62, "ZBL": 1.75, "Kr–C": 1.61, "Molière": 1.9}, "formulas'_errors_in_%_of_r²SCAN's_area": {"ZBL": 8.0, "Kr–C": -0.8, "Molière": 17.0}, "nuclear_stopping": {"V on Tl": {"energy_in_the_laboratory_eV": 1249, "eV_Å²": {"r²SCAN": 646.0, "ZBL": 698.0}}, "Tl on V": {"energy_in_the_laboratory_eV": 5012, "eV_Å²": {"r²SCAN": 2590.0, "ZBL": 2800.0}}}}, {"energy_eV": 3000, "area_Å²": {"r²SCAN": 0.874, "LDA": 0.871, "PBE0": 0.873, "ωB97M-V": 0.874, "ZBL": 0.929, "Kr–C": 0.861, "Molière": 1.02}, "formulas'_errors_in_%_of_r²SCAN's_area": {"ZBL": 6.2, "Kr–C": -1.5, "Molière": 16.3}, "nuclear_stopping": {"V on Tl": {"energy_in_the_laboratory_eV": 3748, "eV_Å²": {"r²SCAN": 1050.0, "ZBL": 1110.0}}, "Tl on V": {"energy_in_the_laboratory_eV": 15036, "eV_Å²": {"r²SCAN": 4200.0, "ZBL": 4460.0}}}}]}, "electronic_states": {"about": "In r²SCAN. The screening is the energy as a share of the bare nuclei's repulsion. The spin is the excess of electrons with one spin over those with the other, or 2S. Where S² is well over S(S + 1), the determinant mixes several spin states, and its spin needn't be the true ground state's. Other methods' spins are given where their lowest configuration's differs. A dipole is positive if the second atom's end is. The next configuration's energy is over the lowest's, and is given only where one that was run lies within 1 eV. It has to differ in its numbers of σ, π, δ or φ electrons, or of doubly filled orbitals.", "values": [{"distance_Å": 0.3, "screening": 0.116, "electrons": "36 σ, 44 π, 20 δ, 4 φ", "spin": 0, "S²": 0.0, "highest_filled_level_eV": -5.67, "dipole_D": 1.4, "starts_tried": 5}, {"distance_Å": 0.35, "screening": 0.0902, "electrons": "36 σ, 44 π, 20 δ, 4 φ", "spin": 0, "S²": 0.0, "highest_filled_level_eV": -5.59, "dipole_D": 1.47, "starts_tried": 5}, {"distance_Å": 0.4, "screening": 0.0704, "electrons": "36 σ, 44 π, 20 δ, 4 φ", "spin": 0, "S²": 0.0, "highest_filled_level_eV": -3.87, "dipole_D": -0.23, "spin_in_other_methods": {"Hartree–Fock": 2}, "next_configuration_eV": 0.58, "starts_tried": 7}, {"distance_Å": 0.45, "screening": 0.0559, "electrons": "36 σ, 44 π, 20 δ, 4 φ", "spin": 0, "S²": 0.0, "highest_filled_level_eV": -4.05, "dipole_D": -0.3, "next_configuration_eV": 0.39, "starts_tried": 8}, {"distance_Å": 0.5, "screening": 0.0452, "electrons": "36 σ, 44 π, 20 δ, 4 φ", "spin": 0, "S²": 0.0, "highest_filled_level_eV": -4.04, "dipole_D": -0.57, "next_configuration_eV": 0.32, "starts_tried": 13}, {"distance_Å": 0.6, "screening": 0.03, "electrons": "38 σ, 42 π, 20 δ, 4 φ", "spin": 2, "S²": 2.04, "highest_filled_level_eV": -4.56, "dipole_D": -4.09, "starts_tried": 20}, {"distance_Å": 0.7, "screening": 0.0199, "electrons": "38 σ, 42 π, 20 δ, 4 φ", "spin": 2, "S²": 2.02, "highest_filled_level_eV": -3.81, "dipole_D": -2.87, "starts_tried": 18}, {"distance_Å": 0.8, "screening": 0.0135, "electrons": "38 σ, 42 π, 20 δ, 4 φ", "spin": 2, "S²": 2.02, "highest_filled_level_eV": -2.63, "dipole_D": -2.33, "next_configuration_eV": 0.45, "starts_tried": 17}, {"distance_Å": 0.9, "screening": 0.00943, "electrons": "38 σ, 43 π, 19 δ, 4 φ", "spin": 2, "S²": 2.01, "highest_filled_level_eV": -3.75, "dipole_D": -2.67, "next_configuration_eV": 0.24, "starts_tried": 21}, {"distance_Å": 1.0, "screening": 0.00674, "electrons": "38 σ, 43 π, 19 δ, 4 φ", "spin": 2, "S²": 2.02, "highest_filled_level_eV": -3.79, "dipole_D": -3.28, "spin_in_other_methods": {"Hartree–Fock": 4}, "next_configuration_eV": 0.39, "starts_tried": 26}, {"distance_Å": 1.1, "screening": 0.00489, "electrons": "39 σ, 42 π, 19 δ, 4 φ", "spin": 4, "S²": 6.01, "highest_filled_level_eV": -3.93, "dipole_D": 0.94, "spin_in_other_methods": {"LDA": 2, "PBE0": 2, "ωB97M-V": 2, "MP2": 2, "CCSD(T)": 2}, "next_configuration_eV": 0.04, "starts_tried": 28}, {"distance_Å": 1.2, "screening": 0.00358, "electrons": "39 σ, 42 π, 19 δ, 4 φ", "spin": 4, "S²": 6.01, "highest_filled_level_eV": -4.18, "dipole_D": -0.09, "spin_in_other_methods": {"Hartree–Fock": 6}, "next_configuration_eV": 0.3, "starts_tried": 27}, {"distance_Å": 1.3, "screening": 0.00261, "electrons": "39 σ, 43 π, 18 δ, 4 φ", "spin": 6, "S²": 12.01, "highest_filled_level_eV": -4.13, "dipole_D": -0.25, "spin_in_other_methods": {"LDA": 4}, "next_configuration_eV": 0.21, "starts_tried": 20}, {"distance_Å": 1.4, "screening": 0.00188, "electrons": "39 σ, 43 π, 18 δ, 4 φ", "spin": 4, "S²": 6.46, "highest_filled_level_eV": -3.84, "dipole_D": -2.1, "spin_in_other_methods": {"PBE0": 6, "ωB97M-V": 6, "Hartree–Fock": 6, "MP2": 6, "CCSD(T)": 6}, "next_configuration_eV": 0.0, "starts_tried": 20}, {"distance_Å": 1.5, "screening": 0.00135, "electrons": "39 σ, 43 π, 18 δ, 4 φ", "spin": 4, "S²": 6.42, "highest_filled_level_eV": -3.61, "dipole_D": -2.12, "spin_in_other_methods": {"Hartree–Fock": 6, "MP2": 6}, "next_configuration_eV": 0.17, "starts_tried": 20}, {"distance_Å": 1.6, "screening": 0.000958, "electrons": "39 σ, 43 π, 18 δ, 4 φ", "spin": 4, "S²": 6.4, "highest_filled_level_eV": -3.48, "dipole_D": -1.98, "spin_in_other_methods": {"Hartree–Fock": 6, "MP2": 6}, "next_configuration_eV": 0.13, "starts_tried": 23}, {"distance_Å": 1.8, "screening": 0.000435, "electrons": "40 σ, 42 π, 18 δ, 4 φ", "spin": 6, "S²": 12.01, "highest_filled_level_eV": -3.82, "dipole_D": -0.72, "next_configuration_eV": 0.45, "starts_tried": 17}, {"distance_Å": 2.0, "screening": 0.000141, "electrons": "40 σ, 42 π, 18 δ, 4 φ", "spin": 6, "S²": 12.01, "highest_filled_level_eV": -3.6, "dipole_D": -1.16, "next_configuration_eV": 0.57, "starts_tried": 18}, {"distance_Å": 2.2, "screening": -1.79e-05, "electrons": "40 σ, 42 π, 18 δ, 4 φ", "spin": 6, "S²": 12.01, "highest_filled_level_eV": -3.41, "dipole_D": -1.43, "spin_in_other_methods": {"ωB97M-V": 4, "MP2": 4, "CCSD(T)": 4}, "next_configuration_eV": 0.6, "starts_tried": 20}, {"distance_Å": 2.4, "screening": -9.69e-05, "electrons": "40 σ, 42 π, 18 δ, 4 φ", "spin": 6, "S²": 12.01, "highest_filled_level_eV": -3.3, "dipole_D": -1.56, "spin_in_other_methods": {"ωB97M-V": 4, "MP2": 4, "CCSD(T)": 4}, "next_configuration_eV": 0.47, "starts_tried": 18}]}, "convergence_with_the_basis": [{"distance_Å": 0.45, "r²SCAN_eV": {"double_zeta": 3379.5, "triple_zeta": 3333.6, "quadruple_zeta": 3329.9}, "triple_over_quadruple_in_%": 0.1}, {"distance_Å": 0.9, "r²SCAN_eV": {"double_zeta": 288.4, "triple_zeta": 281.2, "quadruple_zeta": 279.8}, "triple_over_quadruple_in_%": 0.5}, {"distance_Å": 1.4, "r²SCAN_eV": {"double_zeta": 36.58, "triple_zeta": 36.1, "quadruple_zeta": 36.04}, "triple_over_quadruple_in_%": 0.2}, {"distance_Å": 2.0, "r²SCAN_eV": {"double_zeta": 1.845, "triple_zeta": 1.886, "quadruple_zeta": 1.88}, "triple_over_quadruple_in_%": 0.3}], "against_VASP": {"about": "How close VASP's PAW files can come. These are other runs than those above: r²SCAN without spin and with Fermi smearing of 0.3 eV, for the pair and its atoms, so that both codes treat spin and occupations alike. The values are free energies. VASP had its PBE-made files, a cubic box of 11 Å and the stated cutoff. Its error is against PySCF with all electrons, and includes those of its frozen cores, its overlapping spheres, its cutoff and its box, and that of PySCF's basis. The box's reached 3.5% in tests with Cs, at 3 eV. VASP's error is given as a percentage only where the all-electron repulsion is over 3 eV. A null is a run that didn't converge or finish, as VASP's may not where its spheres overlap far.", "values": [{"distance_Å": 1.0, "all_electrons_eV": 178.5, "VASP_eV": {"V and Tl at 400 eV": 5.541, "V_pv and Tl_d at 400 eV": 128.2, "V_sv_GW and Tl_sv_GW at 900 eV": 217.4}, "error_in_%": {"V and Tl at 400 eV": -96.9, "V_pv and Tl_d at 400 eV": -28.2, "V_sv_GW and Tl_sv_GW at 900 eV": 21.8}}, {"distance_Å": 1.1, "all_electrons_eV": 117.1, "VASP_eV": {"V and Tl at 400 eV": 2.891, "V_pv and Tl_d at 400 eV": 87.18, "V_sv_GW and Tl_sv_GW at 900 eV": 134.1}, "error_in_%": {"V and Tl at 400 eV": -97.5, "V_pv and Tl_d at 400 eV": -25.5, "V_sv_GW and Tl_sv_GW at 900 eV": 14.5}}, {"distance_Å": 1.2, "all_electrons_eV": 78.12, "VASP_eV": {"V and Tl at 400 eV": 2.022, "V_pv and Tl_d at 400 eV": 61.14, "V_sv_GW and Tl_sv_GW at 900 eV": 84.99}, "error_in_%": {"V and Tl at 400 eV": -97.4, "V_pv and Tl_d at 400 eV": -21.7, "V_sv_GW and Tl_sv_GW at 900 eV": 8.8}}, {"distance_Å": 1.3, "all_electrons_eV": 52.48, "VASP_eV": {"V and Tl at 400 eV": 2.01, "V_pv and Tl_d at 400 eV": 43.69, "V_sv_GW and Tl_sv_GW at 900 eV": 55.06}, "error_in_%": {"V and Tl at 400 eV": -96.2, "V_pv and Tl_d at 400 eV": -16.8, "V_sv_GW and Tl_sv_GW at 900 eV": 4.9}}, {"distance_Å": 1.4, "all_electrons_eV": 35.12, "VASP_eV": {"V and Tl at 400 eV": 2.276, "V_pv and Tl_d at 400 eV": 31.36, "V_sv_GW and Tl_sv_GW at 900 eV": 35.96}, "error_in_%": {"V and Tl at 400 eV": -93.5, "V_pv and Tl_d at 400 eV": -10.7, "V_sv_GW and Tl_sv_GW at 900 eV": 2.4}}, {"distance_Å": 1.5, "all_electrons_eV": 23.23, "VASP_eV": {"V and Tl at 400 eV": 2.471, "V_pv and Tl_d at 400 eV": 22.2, "V_sv_GW and Tl_sv_GW at 900 eV": 23.46}, "error_in_%": {"V and Tl at 400 eV": -89.4, "V_pv and Tl_d at 400 eV": -4.4, "V_sv_GW and Tl_sv_GW at 900 eV": 1.0}}, {"distance_Å": 1.6, "all_electrons_eV": 15.08, "VASP_eV": {"V and Tl at 400 eV": 2.44, "V_pv and Tl_d at 400 eV": 15.16, "V_sv_GW and Tl_sv_GW at 900 eV": 15.17}, "error_in_%": {"V and Tl at 400 eV": -83.8, "V_pv and Tl_d at 400 eV": 0.5, "V_sv_GW and Tl_sv_GW at 900 eV": 0.6}}, {"distance_Å": 1.8, "all_electrons_eV": 5.758, "VASP_eV": {"V and Tl at 400 eV": 1.698, "V_pv and Tl_d at 400 eV": 6.037, "V_sv_GW and Tl_sv_GW at 900 eV": 5.812}, "error_in_%": {"V and Tl at 400 eV": -70.5, "V_pv and Tl_d at 400 eV": 4.8, "V_sv_GW and Tl_sv_GW at 900 eV": 0.9}}, {"distance_Å": 2.0, "all_electrons_eV": 1.5, "VASP_eV": {"V and Tl at 400 eV": 0.435, "V_pv and Tl_d at 400 eV": 1.633, "V_sv_GW and Tl_sv_GW at 900 eV": 1.528}}, {"distance_Å": 2.2, "all_electrons_eV": null, "VASP_eV": {"V and Tl at 400 eV": -0.679, "V_pv and Tl_d at 400 eV": -0.342, "V_sv_GW and Tl_sv_GW at 900 eV": -0.388}}]}, "run_times": ["a free atom's levels in PySCF, in r²SCAN and then Hartree–Fock, to choose its frozen core, 2 runs (1 atoms): 5 to 9 s each on 16 vCPUs (AMD EPYC).", "all-electron runs of a free atom in PySCF: a search of its configurations in r²SCAN, and then LDA, PBE0, ωB97M-V, Hartree–Fock, MP2 and CCSD(T), 2 runs (1 atoms): 54 to 110 s each on 16 vCPUs (AMD EPYC).", "all-electron runs of the pair at each distance in PySCF: a search of its configurations in r²SCAN, and then LDA, PBE0, ωB97M-V, Hartree–Fock, MP2 and CCSD(T) (2 atoms): 6,882 s on 32 vCPUs (AMD EPYC).", "a search of the pair's configurations, in all-electron Hartree–Fock in PySCF (2 atoms): 6,208 s on 32 vCPUs (AMD EPYC).", "all-electron runs of a free atom in PySCF, from each high-spin filling of its s and d orbitals: r²SCAN, LDA, PBE0, ωB97M-V, Hartree–Fock, MP2 and CCSD(T) (1 atoms): 79 s on 16 vCPUs (AMD EPYC).", "all-electron r²SCAN single points without spin in PySCF, of the pair and its atoms (2 atoms): 359 s on 16 vCPUs (AMD EPYC)."]}